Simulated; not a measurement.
{"formula": "Na2WO4", "space_group": "Fd-3m", "property": "relaxed structure and ground state", "method": {"name": "optB88-vdW", "program": "VASP 6.6.1", "in_general": "The crystal is relaxed with density functional theory in VASP, a plane-wave PAW code, using optB88-vdW, a nonlocal van der Waals functional, with spin. DFT starts from a learned potential's guess (PET-MAD or PET-OMat) where that lies near the starting structure, and from the starting structure too where the guess goes far. A few collinear magnetic orders are tried wherever a moment survives, and the relaxation keeps the starting symmetry unless such an order lowers it. All this is at 0 K, for perfectly ordered crystals, without zero-point energy, spin–orbit coupling or a Hubbard U. VASP gives the energies, forces and stresses, and our own optimiser moves the atoms and the cell, with the stress corrected for the finite cutoff."}, "values": {"volume_Å3_per_atom": 13.6, "density_g_per_cm3": 5.13, "formation_energy_eV_per_atom": -2.393, "band_gap_eV": 5.09, "least_direct_gap_eV": 5.11, "magnetic_order": "none"}, "structure": {"origin_choice": 2, "cell": {"a": 9.132}, "sites": [["Na", "16c", 0, 0, 0], ["W", "8b", 0.375, 0.375, 0.375], ["O", "32e", 0.2612, 0.2612, 0.2612]], "relaxed_in": "optB88-vdW", "starting_structure": "a measured one from the Crystallography Open Database", "before_relaxation": {"space_group": "Fd-3m", "origin_choice": 2, "cell": {"a": 9.13}, "sites": [["Na", "16c", 0, 0, 0], ["W", "8b", 0.375, 0.375, 0.375], ["O", "32e", 0.2622, 0.2622, 0.2622]]}}, "measured": ["Measured at 298 K: a = 9.130 Å (Fortes, Acta Crystallographica E, 2015; COD 2240656). The relaxed volume is 0.1% larger. In the measured cell, the relaxed fractional coordinates put every atom within 0.02 Å of its measured place."], "notes_on_the_results": {"notes": ["Relaxed Na₂WO₄: space group Fd-3m, 14 atoms in the primitive cell, 13.60 Å³ per atom, 5.13 g/cm³", "Neighbours: Na has 6 O at 2.39 Å [NaO₆ octahedron, angles 85 to 95°]. W has 4 O at 1.80 Å [WO₄ tetrahedron]. O has 1 W at 1.80 Å and 3 Na at 2.39 Å. The shortest Na–Na distance is 3.23 Å, Na–W 3.79 Å and W–W 3.95 Å.", "Formation energy: −2.393 eV per atom, from bcc Na (space group Im-3m), bcc W (space group Im-3m) and O₂ molecules.", "Magnetism: no moments survive from a start with parallel spins.", "Band gap (optB88-vdW): 5.09 eV, indirect, from Γ to a point near k = (0.63, 0, 0). The least direct gap is 5.11 eV, at Γ. Here k is in the reciprocal axes of the conventional cell."]}, "run_times": {"this_calculation": ["VASP, optB88-vdW single point, 2 runs (14 atoms): 40 s (5×5×5 k-mesh) and 42 s (3×3×3 k-mesh, spin-polarised, light settings) on 16 vCPUs.", "The learned potential PET-OMat, finite-difference Hessian to precondition DFT's relaxation (14 atoms): 6 s on 4 vCPUs (AMD EPYC).", "VASP, optB88-vdW relaxation (14 atoms, 3×3×3 k-mesh, 3 steps): 3.2 min on 16 vCPUs (AMD EPYC).", "VASP, optB88-vdW single point with band energies (14 atoms, 4×4×4 k-mesh, bands at 41 k-points): 96 s on 16 vCPUs (AMD EPYC).", "Together these used 99 vCPU-minutes."]}}